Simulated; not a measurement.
{"formula": "Mg3Al2Si3O12", "space_group": "Ia-3d", "property": "the gap in a hybrid that is tuned to an exact condition in this crystal", "method": {"name": "an optimally tuned hybrid, starting from the crystal as relaxed in r²SCAN", "program": "Our DFT code; Quantum ESPRESSO 7.5 and the patched development version 8.0dev_s227 for the tuning; Wannier90 4.0.3", "run_in": "an optimally tuned hybrid", "in_general": "It is a PBE-based variant of Wing et al.'s hybrid (arXiv:2012.03278). Exact exchange has a share 1/ε∞ at long range. At short range it is tuned until removing an electron from a valence Wannier function costs its level's depth. Elements beyond Ni bring spin–orbit coupling. On 16 simple solids' measured cells, ours missed measured gaps by 0.13 eV on average, 0.4 at worst, allowing for omitted zero-point motion. Quantum ESPRESSO gives the energies, Wannier90 the function, pydefect the images' term and our DFT code the bands. Our own scripts find the share and the function's level and spread, and take spin–orbit coupling and off-mesh edges from a simpler hybrid.", "caveats": ["With r²SCAN's permittivity in place of a hybrid's, this version's gaps lay 0.1 eV under the published method's on average in 16 solids, and 0.3 eV under at most."]}, "notes": ["The crystal as relaxed in r²SCAN was calculated, with no atom moved, in a hybrid based on PBE whose share of exact exchange changes smoothly with the distance between electrons, from one value to another, and is half-way at 1.3 Å. That distance, set by a range parameter of 0.2 per bohr, is held fixed. Quantum ESPRESSO and Wannier90 tuned the share, and our DFT code gave the bands.", "The share at short range was tuned on a Wannier function of the topmost isolated valence bands (36 per formula unit), the one whose mean level was highest in a first trial. Its centre is at O, and its spread is 0.83 Å².", "This is the gap of a rigid lattice. Zero-point motion narrows MgO's by 0.5 eV and LiF's by 1.2 (Miglio et al., arXiv:2011.12765; Engel et al., arXiv:2205.04265)."], "values": {"band_gap_by_the_optimally_tuned_hybrid_in_eV": 8.87, "excess_of_the_least_direct_gap_over_the_band_gap_by_the_optimally_tuned_hybrid_in_eV": 0.05, "tuned_share_of_exact_exchange_at_short_range_in_%": 35.8, "spread_of_the_Wannier_function_that_it's_tuned_on_in_Å²": 0.83}, "structure": {"cell": {"a": 11.449}, "sites": [["Mg", "24c", 0.125, 0, 0.25], ["Al", "16a", 0, 0, 0], ["Si", "24d", 0.375, 0, 0.25], ["O", "96h", 0.033, 0.5506, 0.3467]], "relaxed_in": "r²SCAN", "starting_structure": "a measured one from the Crystallography Open Database"}, "notes_on_the_results": {"notes": ["At long range the share is 34.3%, the inverse of the electronic permittivity, which by perturbation theory in r²SCAN is 2.91.", "In exact theory, taking an electron out of the highest filled level costs just that level's depth. A solid's bands are too spread out to show whether a hybrid obeys this, so it is asked of the function. In a cell of 80 atoms, with 0.79 eV added for the hole's periodic images, taking the electron out cost 0.08 eV more than the depth at a share of 34%, and 0.10 eV less than the depth at a share of 38%. A straight line through those gives the tuned share, 35.8%. An error of a tenth in the images' term would move that by 1.7 points.", "Band gap in the tuned hybrid, without spin–orbit coupling: 8.87 eV, indirect, from H to Γ. The least direct gap is 8.92 eV, at Γ."]}, "run_times": {"this_calculation": ["Our DFT code, r²SCAN DFPT permittivity and Born charges with their ground state (80 atoms, 3×3×3 k-mesh, 3×3×3 k-mesh for the density and further k-points of its own for the field's response): 39 s on 16 vCPUs (AMD EPYC).", "pydefect, image-charge correction: 2 s on 4 vCPUs (Intel Xeon).", "Our DFT code, PBE-based global hybrid single point with band energies (80 atoms, 2×2×2 k-mesh, bands at 1 k-point): 82 s on 32 vCPUs (AMD EPYC).", "Our DFT code, range-separated hybrid single point (80 atoms, 2×2×2 k-mesh): 2.0 min on 16 vCPUs (AMD EPYC)."]}}